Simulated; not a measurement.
{"material": "amorphous B₁O₀.₃₃N₀.₇₈ on Ge", "family": "amorphous insulators on silicon, germanium and other cubic channels", "design": {"channel": "Ge", "host": "B", "guest": null, "share": 0.5, "nitrogen": 0.7}, "what": "one periodic stack of amorphous B₁O₀.₃₃N₀.₇₈ and Ge(001), with two interfaces", "formula": "B89Ge88N77O34", "method": "A stack is periodic, with two abrupt interfaces on Ge(001), and has no native oxide, interlayer, hydrogen or fixed charge. The insulator has just enough extra anions to take the electrons of the faces' cut bonds. The insulator was melted and quenched between the faces by the learned potential PET-MAD, with every mass set to 25 u, under restraints that keep the channel whole, its back bonds free of anions, the anions apart and the film unpolarised. Then r²SCAN relaxed it for up to about eight steps at one k-point, with the channel's inner planes held, and lined up the two sides by the potentials at their atoms. The insulator's edges are medians over 6 cells of the glass alone, which PET-MAD quenched and r²SCAN relaxed. They are from PBE0 with 1/ε∞ of exact exchange, in one snapshot of PET-MAD's zero-point and 300 K vibrations. The channel's edges are HSE06's at r²SCAN's lattice, with the valence edge raised as spin–orbit coupling raises r²SCAN's. The code is our DFT code, but for the channel's lattice and spin–orbit shift and the glass's ε∞, which are VASP's.", "check_against_measurements": {"summary": "This method failed its check, against internal photoemission from one group on 12 channels and photoemission from seven groups on silicon. Between channels, a change in the insulator's conduction edge over the channel's valence edge was 0.68 eV off (root mean square), where 0.5 was allowed and predicting no change gives 0.70. A change of insulator was 0.69 eV off for electrons, against 0.64, and 0.87 for holes, against 0.92. Without silica, both were about twice as far off as predicting no change. Against internal photoemission, the conduction edges of insulators other than silica lay 0.5 eV too low on silicon, on average, and 0.5 eV too high on germanium. Barriers for holes were 0.7 eV too high on average, and Al₂O₃'s and HfO₂'s on silicon 0.9 to 2.3 eV too high. Nine of the alloy channels weren't compared, SiGe among them. The channel's gap, which the barrier for electrons subtracts, is unchecked, as are the density, the permittivity and the bonds.", "properties": {}}, "caveats": ["The potential feels no long-range field, and it sets where the ions near the interface end up, and so the interface's dipole. Melting eight pairs again in r²SCAN moved their mean barriers by up to 0.7 eV, and the standard errors leave that out.", "A stack has a gap if r²SCAN gives it over 0.3 eV at its one k-point. The others are averaged in, and the mean is unsound if they are the majority.", "By our own rule, a cell is partly crystallised if its cations' strongest Bragg peak is over half a perfect crystal's. Glassy ones have 0.15 to 0.4 of it, and some lie between.", "The hybrid's gaps of these glasses can miss those of real films by about 2 eV either way. Silica's is 9.9 eV against a measured 8.9 (Afanas'ev and Stesmans, 2000)."], "this_stack": {"electron_barrier_ev": null, "hole_barrier_ev": null, "r2scan_gap_at_one_k_point_ev": 0.033}, "mean_of_all_stacks": {"electron_barrier_ev": null, "hole_barrier_ev": null, "percent_with_a_gap": 0.0}, "partly_crystallised": false, "strongest_bragg_peak_of_the_cations": 0.112, "mean_atom_of_the_channel_faces": {"bonds_to_insulator_anions": 1.562, "bonds_to_insulator_cations": 0.125, "bonds_along_the_face": 0.125, "share_with_under_four_bonds": 0.312}, "largest_force_left_ev_angstrom": 0.119, "quench_ps": 13.8, "structure_from_learned_potential": {"lattice_angstrom": [[11.361, 0.0, 0.0], [0.0, 11.361, 0.0], [0.0, 0.0, 33.732]], "sites_fractional": [["Ge", 0.0429, 0.0281, 0.4237], ["Ge", 0.2587, 0.2524, 0.4205], ["Ge", 0.9998, 0.5012, 0.4318], ["Ge", 0.2717, 0.7439, 0.4102], ["Ge", 0.4849, 0.9731, 0.417], ["Ge", 0.792, 0.2726, 0.426], ["Ge", 0.5609, 0.5519, 0.4246], ["Ge", 0.7265, 0.7496, 0.418], ["Ge", 0.126, 0.3844, 0.3822], ["Ge", 0.3863, 0.1308, 0.3789], ["Ge", 0.1275, 0.8749, 0.3783], ["Ge", 0.3971, 0.6073, 0.376], ["Ge", 0.6378, 0.3797, 0.3843], ["Ge", 0.8905, 0.1288, 0.3813], ["Ge", 0.6206, 0.8726, 0.3727], ["Ge", 0.885, 0.6321, 0.383], ["Ge", 0.0068, 0.2562, 0.3376], ["Ge", 0.2548, 0.0049, 0.3378], ["Ge", 0.9983, 0.7548, 0.3373], ["Ge", 0.2528, 0.4961, 0.3373], ["Ge", 0.5091, 0.2582, 0.3387], ["Ge", 0.7565, 0.0048, 0.3383], ["Ge", 0.4976, 0.7472, 0.3333], ["Ge", 0.7572, 0.5048, 0.3392], ["Ge", 0.125, 0.125, 0.2947], ["Ge", 0.375, 0.375, 0.2947], ["Ge", 0.125, 0.625, 0.2947], ["Ge", 0.375, 0.875, 0.2947], ["Ge", 0.625, 0.125, 0.2947], ["Ge", 0.875, 0.375, 0.2947], ["Ge", 0.625, 0.625, 0.2947], ["Ge", 0.875, 0.875, 0.2947], ["Ge", 0.0, 0.0, 0.2526], ["Ge", 0.25, 0.25, 0.2526], ["Ge", 0.0, 0.5, 0.2526], ["Ge", 0.25, 0.75, 0.2526], ["Ge", 0.5, 0.0, 0.2526], ["Ge", 0.75, 0.25, 0.2526], ["Ge", 0.5, 0.5, 0.2526], ["Ge", 0.75, 0.75, 0.2526], ["Ge", 0.125, 0.375, 0.2105], ["Ge", 0.375, 0.125, 0.2105], ["Ge", 0.125, 0.875, 0.2105], ["Ge", 0.375, 0.625, 0.2105], ["Ge", 0.625, 0.375, 0.2105], ["Ge", 0.875, 0.125, 0.2105], ["Ge", 0.625, 0.875, 0.2105], ["Ge", 0.875, 0.625, 0.2105], ["Ge", 0.0, 0.25, 0.1684], ["Ge", 0.25, 0.0, 0.1684], ["Ge", 0.0, 0.75, 0.1684], ["Ge", 0.25, 0.5, 0.1684], ["Ge", 0.5, 0.25, 0.1684], ["Ge", 0.75, 0.0, 0.1684], ["Ge", 0.5, 0.75, 0.1684], ["Ge", 0.75, 0.5, 0.1684], ["Ge", 0.125, 0.125, 0.1263], ["Ge", 0.375, 0.375, 0.1263], ["Ge", 0.125, 0.625, 0.1263], ["Ge", 0.375, 0.875, 0.1263], ["Ge", 0.625, 0.125, 0.1263], ["Ge", 0.875, 0.375, 0.1263], ["Ge", 0.625, 0.625, 0.1263], ["Ge", 0.875, 0.875, 0.1263], ["Ge", 0.9989, 0.0046, 0.085], ["Ge", 0.2418, 0.258, 0.0845], ["Ge", 0.0027, 0.5, 0.084], ["Ge", 0.2501, 0.7513, 0.0842], ["Ge", 0.5036, 0.008, 0.0839], ["Ge", 0.7463, 0.2436, 0.0818], ["Ge", 0.5007, 0.5021, 0.0839], ["Ge", 0.7488, 0.7489, 0.0862], ["Ge", 0.1229, 0.3807, 0.0383], ["Ge", 0.3852, 0.1547, 0.0451], ["Ge", 0.1288, 0.8834, 0.0432], ["Ge", 0.3873, 0.6398, 0.0428], ["Ge", 0.6101, 0.3665, 0.04], ["Ge", 0.8653, 0.1065, 0.0391], ["Ge", 0.6528, 0.8952, 0.0453], ["Ge", 0.8698, 0.6221, 0.0456], ["Ge", 0.9698, 0.2575, 0.0004], ["Ge", 0.2869, 0.0129, 0.0024], ["Ge", 0.9734, 0.7693, 0.0061], ["Ge", 0.2816, 0.499, 0.0012], ["Ge", 0.435, 0.3206, 0.9942], ["Ge", 0.7985, 0.9449, 0.9895], ["Ge", 0.5062, 0.7977, 0.0064], ["Ge", 0.7543, 0.4794, 0.0049], ["B", 0.49, 0.5196, 0.8236], ["N", 0.6848, 0.4338, 0.5119], ["N", 0.5543, 0.5065, 0.7333], ["O", 0.5771, 0.9691, 0.8547], ["B", 0.8353, 0.9503, 0.4752], ["B", 0.0782, 0.4922, 0.6047], ["O", 0.0, 0.9092, 0.6505], ["B", 0.7923, 0.3717, 0.7676], ["B", 0.7826, 0.2492, 0.8321], ["B", 0.4258, 0.5335, 0.6287], ["B", 0.7945, 0.0357, 0.8195], ["N", 0.6757, 0.7988, 0.706], ["N", 0.8386, 0.5601, 0.5534], ["O", 0.659, 0.9349, 0.5908], ["B", 0.2994, 0.632, 0.4936], ["B", 0.4094, 0.6691, 0.6895], ["N", 0.9897, 0.5455, 0.8615], ["N", 0.9398, 0.2759, 0.6721], ["B", 0.0415, 0.7027, 0.6038], ["B", 0.3953, 0.1283, 0.6403], ["B", 0.8894, 0.9526, 0.6477], ["N", 0.1659, 0.4249, 0.7683], ["B", 0.4733, 0.5395, 0.8899], ["N", 0.6229, 0.7583, 0.8442], ["N", 0.9979, 0.1687, 0.5139], ["N", 0.8715, 0.0727, 0.658], ["N", 0.0904, 0.6005, 0.6253], ["N", 0.4557, 0.5631, 0.6694], ["O", 0.1518, 0.4951, 0.6832], ["O", 0.3482, 0.0732, 0.4855], ["O", 0.1149, 0.3898, 0.6235], ["N", 0.2051, 0.9183, 0.6655], ["B", 0.488, 0.597, 0.7529], ["B", 0.9318, 0.4719, 0.5473], ["O", 0.7878, 0.0474, 0.7795], ["O", 0.1913, 0.2947, 0.6805], ["N", 0.3457, 0.8694, 0.9136], ["B", 0.5628, 0.9123, 0.5671], ["B", 0.1495, 0.6789, 0.7275], ["B", 0.4711, 0.3299, 0.6413], ["B", 0.2302, 0.1505, 0.7958], ["B", 0.343, 0.8248, 0.4676], ["B", 0.3996, 0.793, 0.5387], ["B", 0.2979, 0.9978, 0.657], ["B", 0.861, 0.3338, 0.6461], ["B", 0.0816, 0.2907, 0.9283], ["B", 0.092, 0.2399, 0.5255], ["N", 0.587, 0.3354, 0.9178], ["N", 0.3624, 0.8726, 0.4281], ["N", 0.4795, 0.5821, 0.9301], ["N", 0.1981, 0.5456, 0.8282], ["N", 0.1127, 0.7827, 0.5842], ["B", 0.1755, 0.5358, 0.7838], ["B", 0.9398, 0.6623, 0.8546], ["N", 0.0478, 0.7158, 0.8398], ["N", 0.0709, 0.9824, 0.9314], ["O", 0.5498, 0.5287, 0.8595], ["O", 0.737, 0.3235, 0.6432], ["O", 0.3592, 0.3396, 0.4514], ["B", 0.7251, 0.8425, 0.6025], ["O", 0.5734, 0.7527, 0.9626], ["N", 0.1657, 0.1948, 0.7637], ["N", 0.8269, 0.6611, 0.6757], ["B", 0.0963, 0.5983, 0.844], ["N", 0.0321, 0.1978, 0.9535], ["N", 0.3461, 0.6678, 0.5319], ["N", 0.3872, 0.0072, 0.6264], ["O", 0.4922, 0.0296, 0.9144], ["N", 0.8698, 0.3769, 0.9827], ["B", 0.6659, 0.9543, 0.4751], ["N", 0.0069, 0.3866, 0.9197], ["B", 0.2777, 0.2171, 0.9419], ["O", 0.463, 0.2166, 0.6276], ["N", 0.351, 0.7593, 0.6707], ["O", 0.4202, 0.6719, 0.7316], ["N", 0.5131, 0.6129, 0.7958], ["N", 0.3916, 0.8691, 0.5022], ["B", 0.6156, 0.7072, 0.5555], ["B", 0.0957, 0.9773, 0.6618], ["O", 0.6868, 0.0802, 0.9046], ["B", 0.7107, 0.8887, 0.6789], ["B", 0.8524, 0.7297, 0.6443], ["O", 0.6004, 0.7948, 0.7757], ["N", 0.4287, 0.256, 0.8713], ["B", 0.1465, 0.3913, 0.6627], ["B", 0.9793, 0.979, 0.8999], ["B", 0.7586, 0.5777, 0.9304], ["N", 0.6904, 0.562, 0.9656], ["B", 0.1652, 0.431, 0.5494], ["B", 0.3938, 0.9782, 0.8978], ["O", 0.8796, 0.4122, 0.6151], ["B", 0.9704, 0.1535, 0.664], ["N", 0.9149, 0.7087, 0.6063], ["N", 0.547, 0.994, 0.4692], ["N", 0.7512, 0.8773, 0.4526], ["N", 0.5303, 0.7988, 0.5532], ["N", 0.0862, 0.1053, 0.6661], ["N", 0.2714, 0.72, 0.465], ["B", 0.4758, 0.2859, 0.9108], ["O", 0.066, 0.6671, 0.9772], ["B", 0.9043, 0.2539, 0.505], ["B", 0.0783, 0.8301, 0.8524], ["N", 0.799, 0.2512, 0.4797], ["B", 0.6018, 0.8416, 0.7388], ["B", 0.1636, 0.3121, 0.763], ["N", 0.3448, 0.5344, 0.8849], ["B", 0.1564, 0.6717, 0.95], ["B", 0.5377, 0.254, 0.7031], ["N", 0.3364, 0.0393, 0.8663], ["N", 0.1721, 0.1251, 0.4448], ["B", 0.7856, 0.0894, 0.6895], ["B", 0.5883, 0.0373, 0.7157], ["N", 0.7745, 0.9192, 0.8367], ["O", 0.7372, 0.6188, 0.7392], ["B", 0.2466, 0.9814, 0.8424], ["B", 0.6675, 0.3366, 0.8886], ["B", 0.5873, 0.0295, 0.8904], ["B", 0.713, 0.5114, 0.5483], ["N", 0.8634, 0.5152, 0.9223], ["O", 0.4372, 0.4175, 0.6172], ["B", 0.2402, 0.825, 0.8942], ["B", 0.9598, 0.4837, 0.8957], ["N", 0.6132, 0.5954, 0.5367], ["B", 0.107, 0.0945, 0.9504], ["N", 0.2004, 0.8704, 0.8572], ["B", 0.7549, 0.4016, 0.6113], ["N", 0.7958, 0.2605, 0.7894], ["B", 0.4329, 0.985, 0.4916], ["N", 0.9581, 0.9842, 0.4716], ["N", 0.398, 0.2599, 0.9452], ["B", 0.3785, 0.4473, 0.4694], ["B", 0.3637, 0.158, 0.855], ["N", 0.7213, 0.7332, 0.5805], ["B", 0.3327, 0.5868, 0.5645], ["O", 0.2052, 0.0342, 0.8095], ["N", 0.815, 0.1695, 0.7213], ["O", 0.7132, 0.456, 0.7809], ["B", 0.1923, 0.1769, 0.6739], ["B", 0.8315, 0.6635, 0.5784], ["O", 0.6811, 0.4458, 0.5855], ["N", 0.4988, 0.501, 0.4728], ["B", 0.5925, 0.6429, 0.9435], ["B", 0.3926, 0.9601, 0.5877], ["N", 0.3909, 0.4369, 0.8215], ["B", 0.3842, 0.3156, 0.8345], ["N", 0.1438, 0.7092, 0.6881], ["B", 0.3019, 0.505, 0.846], ["O", 0.5393, 0.945, 0.7358], ["B", 0.7092, 0.7034, 0.8713], ["N", 0.2184, 0.876, 0.9742], ["B", 0.873, 0.282, 0.7104], ["B", 0.7772, 0.361, 0.5027], ["O", 0.2669, 0.4863, 0.5612], ["O", 0.7519, 0.0015, 0.5012], ["N", 0.5122, 0.354, 0.6812], ["B", 0.3504, 0.5767, 0.926], ["N", 0.8086, 0.1297, 0.846], ["N", 0.6858, 0.6568, 0.9087], ["N", 0.8927, 0.3699, 0.5228], ["O", 0.2856, 0.5135, 0.4823], ["N", 0.8559, 0.3831, 0.7322], ["B", 0.5117, 0.476, 0.6944], ["N", 0.6878, 0.009, 0.6899], ["N", 0.3029, 0.119, 0.6705], ["O", 0.8777, 0.4026, 0.4216], ["B", 0.7984, 0.16, 0.7635], ["B", 0.6546, 0.8824, 0.8428], ["N", 0.8365, 0.7258, 0.8609], ["B", 0.3363, 0.8728, 0.9568], ["O", 0.1997, 0.2828, 0.9184], ["N", 0.4179, 0.9182, 0.9859], ["B", 0.2276, 0.0709, 0.4798], ["B", 0.1271, 0.601, 0.6652], ["B", 0.7935, 0.0881, 0.8861], ["N", 0.3182, 0.212, 0.8198], ["O", 0.8852, 0.0488, 0.9085], ["N", 0.2305, 0.1141, 0.9618], ["B", 0.8639, 0.8492, 0.8534], ["N", 0.3278, 0.8617, 0.5728], ["N", 0.1694, 0.317, 0.5324], ["O", 0.4825, 0.0034, 0.5629], ["B", 0.2371, 0.7955, 0.6731], ["N", 0.7445, 0.3321, 0.86], ["B", 0.0289, 0.0528, 0.499], ["B", 0.9073, 0.4184, 0.9452], ["N", 0.053, 0.4846, 0.5619], ["N", 0.9788, 0.9016, 0.8659], ["B", 0.5863, 0.5121, 0.5051], ["B", 0.6751, 0.5235, 0.75], ["B", 0.2179, 0.8219, 0.5801], ["B", 0.1357, 0.8785, 0.9419], ["N", 0.5498, 0.1541, 0.719], ["N", 0.2538, 0.5885, 0.954], ["N", 0.1578, 0.6414, 0.7629], ["B", 0.5787, 0.7182, 0.8061], ["N", 0.7921, 0.8604, 0.6426], ["O", 0.1469, 0.0207, 0.5057], ["B", 0.7482, 0.6884, 0.7058], ["O", 0.3877, 0.6102, 0.6005], ["N", 0.1511, 0.7658, 0.9198]]}, "structure_after_r2scan": {"lattice_angstrom": [[11.361, 0.0, 0.0], [0.0, 11.361, 0.0], [0.0, 0.0, 33.732]], "sites_fractional": [["Ge", 0.0355, 0.0234, 0.4238], ["Ge", 0.249, 0.2433, 0.4209], ["Ge", 0.9892, 0.4902, 0.434], ["Ge", 0.2634, 0.7462, 0.406], ["Ge", 0.4791, 0.9708, 0.4209], ["Ge", 0.7789, 0.2684, 0.4228], ["Ge", 0.5502, 0.5532, 0.4244], ["Ge", 0.7174, 0.7464, 0.4189], ["Ge", 0.1223, 0.3825, 0.3823], ["Ge", 0.384, 0.1281, 0.3798], ["Ge", 0.1199, 0.8766, 0.3762], ["Ge", 0.3936, 0.6081, 0.3746], ["Ge", 0.6293, 0.3818, 0.3831], ["Ge", 0.8851, 0.1249, 0.3806], ["Ge", 0.6164, 0.8742, 0.3738], ["Ge", 0.8769, 0.6304, 0.3837], ["Ge", 0.0043, 0.2541, 0.3381], ["Ge", 0.2542, 0.0042, 0.3377], ["Ge", 0.9933, 0.7496, 0.3372], ["Ge", 0.2497, 0.4935, 0.3371], ["Ge", 0.5052, 0.2561, 0.3386], ["Ge", 0.7537, 0.0016, 0.3379], ["Ge", 0.497, 0.7482, 0.3336], ["Ge", 0.7543, 0.5029, 0.3393], ["Ge", 0.125, 0.125, 0.2947], ["Ge", 0.375, 0.375, 0.2947], ["Ge", 0.125, 0.625, 0.2947], ["Ge", 0.375, 0.875, 0.2947], ["Ge", 0.625, 0.125, 0.2947], ["Ge", 0.875, 0.375, 0.2947], ["Ge", 0.625, 0.625, 0.2947], ["Ge", 0.875, 0.875, 0.2947], ["Ge", 0.0, 0.0, 0.2526], ["Ge", 0.25, 0.25, 0.2526], ["Ge", 0.0, 0.5, 0.2526], ["Ge", 0.25, 0.75, 0.2526], ["Ge", 0.5, 0.0, 0.2526], ["Ge", 0.75, 0.25, 0.2526], ["Ge", 0.5, 0.5, 0.2526], ["Ge", 0.75, 0.75, 0.2526], ["Ge", 0.125, 0.375, 0.2105], ["Ge", 0.375, 0.125, 0.2105], ["Ge", 0.125, 0.875, 0.2105], ["Ge", 0.375, 0.625, 0.2105], ["Ge", 0.625, 0.375, 0.2105], ["Ge", 0.875, 0.125, 0.2105], ["Ge", 0.625, 0.875, 0.2105], ["Ge", 0.875, 0.625, 0.2105], ["Ge", 0.0, 0.25, 0.1684], ["Ge", 0.25, 0.0, 0.1684], ["Ge", 0.0, 0.75, 0.1684], ["Ge", 0.25, 0.5, 0.1684], ["Ge", 0.5, 0.25, 0.1684], ["Ge", 0.75, 0.0, 0.1684], ["Ge", 0.5, 0.75, 0.1684], ["Ge", 0.75, 0.5, 0.1684], ["Ge", 0.125, 0.125, 0.1263], ["Ge", 0.375, 0.375, 0.1263], ["Ge", 0.125, 0.625, 0.1263], ["Ge", 0.375, 0.875, 0.1263], ["Ge", 0.625, 0.125, 0.1263], ["Ge", 0.875, 0.375, 0.1263], ["Ge", 0.625, 0.625, 0.1263], ["Ge", 0.875, 0.875, 0.1263], ["Ge", 0.0073, 0.9973, 0.0819], ["Ge", 0.2388, 0.2604, 0.0853], ["Ge", 0.9998, 0.4991, 0.084], ["Ge", 0.2535, 0.7458, 0.0833], ["Ge", 0.5039, 0.0046, 0.0836], ["Ge", 0.7484, 0.2391, 0.0823], ["Ge", 0.5016, 0.4977, 0.0843], ["Ge", 0.744, 0.7517, 0.0864], ["Ge", 0.116, 0.3767, 0.0379], ["Ge", 0.3815, 0.153, 0.0468], ["Ge", 0.1077, 0.8401, 0.0393], ["Ge", 0.3858, 0.6286, 0.0418], ["Ge", 0.6025, 0.3538, 0.041], ["Ge", 0.8628, 0.0993, 0.0398], ["Ge", 0.6457, 0.8905, 0.0423], ["Ge", 0.8531, 0.6098, 0.0479], ["Ge", 0.9626, 0.2527, 0.0016], ["Ge", 0.286, 0.0216, 0.0021], ["Ge", 0.9454, 0.7445, 0.003], ["Ge", 0.2719, 0.4913, 0.0013], ["Ge", 0.4246, 0.3141, 0.9943], ["Ge", 0.7886, 0.9481, 0.988], ["Ge", 0.4997, 0.7833, 0.0048], ["Ge", 0.7422, 0.4685, 0.005], ["B", 0.4632, 0.499, 0.8214], ["N", 0.6564, 0.4235, 0.5111], ["N", 0.5185, 0.4915, 0.7298], ["O", 0.5516, 0.9391, 0.8563], ["B", 0.8279, 0.9457, 0.4753], ["B", 0.0523, 0.4905, 0.6028], ["O", 0.9714, 0.9036, 0.6453], ["B", 0.7638, 0.3567, 0.7674], ["B", 0.7627, 0.2333, 0.8311], ["B", 0.3925, 0.5283, 0.6254], ["B", 0.7621, 0.0188, 0.8182], ["N", 0.6496, 0.7843, 0.7045], ["N", 0.8069, 0.5494, 0.5542], ["O", 0.6252, 0.9282, 0.5883], ["B", 0.2788, 0.6268, 0.489], ["B", 0.3798, 0.6584, 0.688], ["N", 0.9678, 0.5323, 0.8609], ["N", 0.9033, 0.2661, 0.6704], ["B", 0.0144, 0.6982, 0.6004], ["B", 0.3686, 0.1285, 0.6289], ["B", 0.8595, 0.9454, 0.6448], ["N", 0.1314, 0.4202, 0.7667], ["B", 0.4492, 0.5212, 0.8873], ["N", 0.6025, 0.734, 0.8415], ["N", 0.9739, 0.1688, 0.5118], ["N", 0.8396, 0.0639, 0.6558], ["N", 0.0646, 0.6002, 0.6233], ["N", 0.4206, 0.5538, 0.6667], ["O", 0.1237, 0.4939, 0.6818], ["O", 0.3353, 0.0658, 0.4895], ["O", 0.082, 0.3882, 0.6225], ["N", 0.1803, 0.9164, 0.6555], ["B", 0.4557, 0.5818, 0.7508], ["B", 0.9029, 0.4659, 0.5457], ["O", 0.7521, 0.0321, 0.778], ["O", 0.1553, 0.2893, 0.6788], ["N", 0.3072, 0.8613, 0.9219], ["B", 0.536, 0.9011, 0.5625], ["B", 0.1294, 0.678, 0.7256], ["B", 0.4401, 0.3239, 0.636], ["B", 0.2008, 0.1346, 0.8021], ["B", 0.3308, 0.82, 0.4639], ["B", 0.3736, 0.7809, 0.5348], ["B", 0.2675, 0.9997, 0.644], ["B", 0.8283, 0.3241, 0.6437], ["B", 0.0729, 0.2876, 0.9293], ["B", 0.0666, 0.2427, 0.5221], ["N", 0.5777, 0.3213, 0.915], ["N", 0.3546, 0.8712, 0.4255], ["N", 0.458, 0.5611, 0.9277], ["N", 0.1734, 0.5347, 0.8262], ["N", 0.0814, 0.7737, 0.5773], ["B", 0.1507, 0.5315, 0.7819], ["B", 0.9179, 0.6504, 0.8563], ["N", 0.025, 0.7063, 0.8408], ["N", 0.0501, 0.9772, 0.9337], ["O", 0.5249, 0.5049, 0.857], ["O", 0.7204, 0.3806, 0.6516], ["O", 0.3491, 0.3328, 0.4502], ["B", 0.6913, 0.8355, 0.6013], ["O", 0.5464, 0.7385, 0.9579], ["N", 0.1296, 0.1905, 0.7733], ["N", 0.8119, 0.6603, 0.6748], ["B", 0.0715, 0.588, 0.8433], ["N", 0.024, 0.1946, 0.9543], ["N", 0.32, 0.6594, 0.5279], ["N", 0.3613, 0.007, 0.6143], ["O", 0.4736, 0.0012, 0.9173], ["N", 0.8608, 0.3705, 0.984], ["B", 0.6584, 0.9506, 0.4772], ["N", 0.9976, 0.3832, 0.9209], ["B", 0.2677, 0.2111, 0.9412], ["O", 0.444, 0.2132, 0.6193], ["N", 0.3212, 0.7516, 0.6696], ["O", 0.3892, 0.6597, 0.7296], ["N", 0.483, 0.5936, 0.7937], ["N", 0.378, 0.8579, 0.499], ["B", 0.5858, 0.6962, 0.5554], ["B", 0.0678, 0.9735, 0.6543], ["O", 0.6682, 0.047, 0.9047], ["B", 0.6826, 0.8767, 0.678], ["B", 0.8277, 0.7281, 0.6424], ["O", 0.572, 0.7755, 0.7737], ["N", 0.4163, 0.2376, 0.8713], ["B", 0.1161, 0.3895, 0.6616], ["B", 0.9578, 0.9738, 0.9015], ["B", 0.7377, 0.5603, 0.9298], ["N", 0.6711, 0.5493, 0.9661], ["B", 0.1353, 0.4295, 0.546], ["B", 0.3678, 0.9606, 0.9034], ["O", 0.8318, 0.3342, 0.6024], ["B", 0.9379, 0.1452, 0.6604], ["N", 0.8872, 0.7028, 0.6042], ["N", 0.5377, 0.9858, 0.473], ["N", 0.742, 0.8734, 0.4533], ["N", 0.5002, 0.7876, 0.5521], ["N", 0.0553, 0.1007, 0.6595], ["N", 0.2563, 0.717, 0.4601], ["B", 0.4651, 0.2709, 0.9103], ["O", 0.0495, 0.6355, 0.9816], ["B", 0.8809, 0.2527, 0.5016], ["B", 0.0515, 0.8191, 0.8557], ["N", 0.7749, 0.2473, 0.4763], ["B", 0.5747, 0.8261, 0.7376], ["B", 0.1321, 0.3051, 0.7675], ["N", 0.3192, 0.5204, 0.883], ["B", 0.1341, 0.655, 0.9534], ["B", 0.4972, 0.239, 0.6985], ["N", 0.314, 0.0222, 0.8708], ["N", 0.166, 0.1156, 0.4447], ["B", 0.7546, 0.0775, 0.6877], ["B", 0.5561, 0.0228, 0.7135], ["N", 0.7502, 0.9012, 0.835], ["O", 0.7087, 0.5924, 0.7329], ["B", 0.2196, 0.9674, 0.8481], ["B", 0.6589, 0.3252, 0.8866], ["B", 0.5658, 0.9985, 0.8917], ["B", 0.6812, 0.4999, 0.5484], ["N", 0.8445, 0.5014, 0.9225], ["O", 0.4022, 0.4131, 0.6132], ["B", 0.2048, 0.8181, 0.9013], ["B", 0.9421, 0.4725, 0.8958], ["N", 0.5846, 0.5867, 0.536], ["B", 0.0942, 0.089, 0.9507], ["N", 0.1721, 0.8583, 0.8633], ["B", 0.7225, 0.3918, 0.61], ["N", 0.7691, 0.2443, 0.7881], ["B", 0.4248, 0.9796, 0.5007], ["N", 0.9493, 0.9807, 0.4708], ["N", 0.3901, 0.2499, 0.9448], ["B", 0.3604, 0.4437, 0.4664], ["B", 0.3463, 0.1377, 0.8576], ["N", 0.6892, 0.7246, 0.5808], ["B", 0.3046, 0.5818, 0.5613], ["O", 0.1723, 0.0208, 0.8156], ["N", 0.7847, 0.1567, 0.7199], ["O", 0.6764, 0.4344, 0.7759], ["B", 0.1598, 0.1758, 0.6656], ["B", 0.7993, 0.6546, 0.5779], ["O", 0.6463, 0.4412, 0.586], ["N", 0.4788, 0.5011, 0.4701], ["B", 0.5685, 0.6263, 0.9407], ["B", 0.3606, 0.9573, 0.5766], ["N", 0.3631, 0.4161, 0.8201], ["B", 0.3639, 0.2965, 0.8352], ["N", 0.1233, 0.7087, 0.686], ["B", 0.2755, 0.4884, 0.8442], ["O", 0.5112, 0.9291, 0.7341], ["B", 0.6873, 0.6818, 0.8696], ["N", 0.1805, 0.8786, 0.9852], ["B", 0.8474, 0.2656, 0.7099], ["B", 0.7512, 0.3568, 0.4998], ["O", 0.2346, 0.4856, 0.5589], ["O", 0.747, 0.996, 0.5025], ["N", 0.4737, 0.3414, 0.6769], ["B", 0.328, 0.5612, 0.9243], ["N", 0.7753, 0.1131, 0.8447], ["N", 0.6621, 0.6323, 0.9066], ["N", 0.8692, 0.3707, 0.5176], ["O", 0.2647, 0.5093, 0.4767], ["N", 0.8468, 0.3603, 0.7365], ["B", 0.4743, 0.4628, 0.6909], ["N", 0.6581, 0.9965, 0.6885], ["N", 0.2688, 0.1216, 0.6561], ["O", 0.8839, 0.3835, 0.4173], ["B", 0.767, 0.143, 0.7621], ["B", 0.6318, 0.859, 0.8415], ["N", 0.8139, 0.7128, 0.8624], ["B", 0.301, 0.8592, 0.9648], ["O", 0.1906, 0.2785, 0.9183], ["N", 0.3899, 0.8972, 0.9912], ["B", 0.2174, 0.0669, 0.482], ["B", 0.1011, 0.5996, 0.6632], ["B", 0.7707, 0.0727, 0.8854], ["N", 0.2972, 0.1911, 0.8224], ["O", 0.8702, 0.0536, 0.907], ["N", 0.2211, 0.1066, 0.9599], ["B", 0.8391, 0.837, 0.8547], ["N", 0.294, 0.8589, 0.5643], ["N", 0.1446, 0.3223, 0.5251], ["O", 0.4568, 0.9937, 0.5487], ["B", 0.2117, 0.798, 0.6684], ["N", 0.739, 0.3233, 0.8585], ["B", 0.0133, 0.0541, 0.4987], ["B", 0.8965, 0.4112, 0.9463], ["N", 0.0226, 0.4794, 0.5607], ["N", 0.9521, 0.8891, 0.8694], ["B", 0.5618, 0.5053, 0.5041], ["B", 0.6392, 0.5044, 0.7452], ["B", 0.1847, 0.8173, 0.5724], ["B", 0.1, 0.8715, 0.9495], ["N", 0.5099, 0.1381, 0.7142], ["N", 0.2372, 0.5777, 0.9538], ["N", 0.1376, 0.6373, 0.7607], ["B", 0.5521, 0.6978, 0.8041], ["N", 0.7623, 0.8525, 0.6407], ["O", 0.1306, 0.0268, 0.5077], ["B", 0.7237, 0.675, 0.7035], ["O", 0.3577, 0.6077, 0.5975], ["N", 0.1177, 0.7591, 0.9281]]}, "definitions": "The barrier for holes is the channel's valence edge less the insulator's, and that for electrons is the insulator's conduction edge less the channel's. By our own rule, the glass's valence edge passes over one filled level for every 20 anions, which in oxides usually puts it 0.2 to 0.7 eV under the highest, and with nitrogen can put it further. Its conduction edge passes over up to as many empty levels that are spread over fewer than ten atoms.", "notes_on_the_results": {"why_null": "Most of this design's stacks have no gap, so charge can cross their interfaces and pin the line-up. The mean barriers are left null, as are those of each stack with no gap."}, "run_times": ["r²SCAN and HSE06 on the channel's crystal in our DFT code (8 atoms): 44 s on 16 vCPUs (Intel Xeon).", "melt, quench and vibrations of the glass with PET-MAD, 6 runs (150 atoms): 3,141 to 7,347 s each on 4 vCPUs (AMD EPYC).", "r²SCAN relaxation of the glass in our DFT code, 6 runs (150 atoms): 185 to 853 s each on 16 vCPUs (AMD EPYC, Intel Xeon).", "levels of the glass in our DFT code, once with HSE06 and twice with dielectric-dependent PBE0, 6 runs (150 atoms): 237 to 1,122 s each on 16 vCPUs (AMD EPYC, Intel Xeon).", "melt and quench of the insulator on the channel with PET-MAD, 10 runs (288 atoms): 902 to 2,020 s each on 16 vCPUs (AMD EPYC, Intel Xeon).", "r²SCAN relaxation of the stack in our DFT code, 10 runs (288 atoms): 310 to 717 s each on 16 vCPUs (AMD EPYC, Intel Xeon)."]}